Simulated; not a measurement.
{"formula": "RbPuVF6", "space_group": "Imma", "property": "Bader charges", "method": {"name": "r²SCAN+U (U = 1 eV on Pu and 1 eV on V), with Bader's analysis of the density", "program": "our DFT code", "known_error": "In our tests on over 100 crystals, our DFT code's and VASP's mean charges of an element differed by 0.01 e in the median, and by about 0.3 e at most, in perchlorates, where our DFT code's match a calculation with all the electrons."}, "notes": ["A Bader charge is not an oxidation state: in a salt it's usually smaller, and in an alloy it also counts how the atoms share the space.", "Our own script averages the atoms' charges, and gives any maximum of the density on a bond between two like atoms of a non-metal or metalloid to those atoms.", "The values leave out spin–orbit coupling.", "The remaining notes are on the crystal's structure and ground state.", "In our tests on five chlorides and bromides, the gap in r²SCAN with a U was up to 1.5 eV too narrow. We have tested no fluoride, whose gap may be several eV too narrow.", "r²SCAN+U can choose the wrong magnetic order, or give one to a crystal that really has none."], "caution": "The crystal's structure or ground state is in some doubt; see the notes after the results.", "structure": {"cell": {"a": 7.289, "b": 7.884, "c": 10.474}, "sites": [["Rb", "4e", 0, 0.25, 0.5818], ["Pu", "4a", 0, 0, 0], ["V", "4c", 0.25, 0.25, 0.25], ["F", "4e", 0, 0.25, 0.1536], ["F", "4e", 0, 0.25, 0.8832], ["F", "16j", 0.2264, 0.059, 0.3841]], "relaxed_in": "r²SCAN+U (U = 1 eV on Pu and 1 eV on V)", "starting_structure": "a calculated one from the Alexandria database"}, "values": {"mean_charges_e": {"Rb": 0.92, "Pu": 2.33, "V": 1.61, "F": -0.81}, "mean_basin_volumes_Å3": {"Rb": 27.0, "Pu": 18.1, "V": 11.3, "F": 15.3}}, "ground_state": {"method": "r²SCAN+U", "program": "our DFT code", "energy_above_hull_meV_per_atom": 90, "magnetic_order": "antiferromagnetic", "kind_of_order_is_decided_in_this_method": false}, "notes_on_the_results": {"notes": ["The remaining notes are on the crystal's structure and ground state.", "The ground state's moments on plutonium are the spins alone, without the orbital moments that spin–orbit coupling brings. The real moments on plutonium, and their order, may be quite different, or they may vanish.", "The magnetic order is undecided, since the lowest states are too close to rank with confidence.", "The gap depends on the order: in r²SCAN+U and on the same k-points, another state, with a net moment of 5.0 μB per formula unit, has a gap that is 0.07 eV narrower.", "The ground state's band edges weren't searched for again with spin–orbit coupling, so its gap with that may be too wide."]}, "run_times": {"this_property": ["Our DFT code, r²SCAN+U single point with Bader charges (36 atoms, 72 k-points, spin-polarised): 1.9 min on 16 vCPUs (Intel Xeon)."]}}